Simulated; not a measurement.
{"formula": "ErNi4Au", "space_group": "F-43m", "property": "surface energy and work function", "of": {"face": "(1 1 0)", "terminations": ["2 Ni, with ErNi2Au at 1.22 Å beneath it as cut", "ErNi2Au, with 2 Ni at 1.22 Å beneath it as cut"]}, "method": {"name": "r²SCAN on a slab", "program": "our DFT code", "known_error": "In our r²SCAN tests on four faces of Fe and Ni, work functions were 0.25 to 1.0 eV too low, and Fe's mean surface energy matched measurement; other magnets' are untested."}, "notes": ["The slab was started in the crystal's magnetic order, and no other was tried at the face.", "The surface stress is rough: in our test on one face of a metal, it went from 0.8 to 1.9 N/m with the mesh and the thickness.", "The moments are sizes, for each element's outermost atoms, however deep those lie. Each is within a sphere whose radius is about 0.4 of its atom's shortest bond, so a change in that bond at the face changes the value by that alone.", "The cut breaks 20.9 Er–Ni (2.85 Å), 20.9 Ni–Au (2.85 Å), 17.9 Ni–Ni (2.42 to 2.45 Å) and 6.0 Er–Au (2.98 Å) bonds per nm², for the two new faces together.", "The slab's two sides differ, so its energy and stress are their means, and any pair of numbers is in the order of the terminations.", "The slab is bare and stoichiometric. A learned potential (PET-OMat) chose its cut and starting positions, from which r²SCAN relaxed it, with its middle held. A reconstruction may have been missed, and no other thickness was tried.", "The values leave out spin–orbit coupling.", "The remaining notes are on the crystal's structure and ground state.", "Er is calculated as trivalent, with its 4f electrons held in the core, so their moment and levels are left out. Its PAW file is pslibrary's, regenerated with an added f projector that was set by agreement with VASP.", "The ground state's values with spin–orbit coupling are our DFT code's without it, plus the changes that VASP finds in r²SCAN, since our DFT code can't add it with our PAW files that hold 4f electrons in the core."], "caution": "The crystal's structure or ground state is in some doubt; see the notes after the results.", "structure": {"cell": {"a": 6.881}, "sites": [["Er", "4a", 0, 0, 0], ["Ni", "16e", 0.6242, 0.6242, 0.6242], ["Au", "4c", 0.25, 0.25, 0.25]], "relaxed_in": "r²SCAN", "starting_structure": "a calculated one from the Materials Project", "slab": {"atoms": 30, "thickness_A": 12.2, "surface_cell": {"a": 4.87, "b": 6.88, "gamma": 90.0}}}, "values": {"mean_surface_energy_J_per_m2": 1.94, "work_function_eV": [4.12, 3.82], "mean_tensile_surface_stress_averaged_over_directions_N_per_m": 1.7, "outer_atoms_move_out_from_slab_middle_A": [{"Ni": -0.17}, {"Er": -0.04, "Ni": -0.1, "Au": -0.18}], "moment_within_spheres_of_topmost_atoms_μB": [{"Ni": 0.6}, {"Ni": 0.66}], "their_moment_within_spheres_in_the_crystal_μB": [{"Ni": 0.4}, {"Ni": 0.4}]}, "ground_state": {"method": "r²SCAN", "program": "our DFT code", "energy_above_hull_meV_per_atom": 12, "magnetic_order_without_4f_moments": "ferromagnetic"}, "notes_on_the_results": {"notes": ["Another cut of this face gives 1.98 J/m².", "The remaining notes are on the crystal's structure and ground state.", "DFT often gives a metal weak moments, outside its 4f shells, that the real one lacks, so this one's may not be real. In the real crystal, ordered 4f spins can induce such weak moments, and set their order."]}, "run_times": {"this_property": ["The learned potential PET-OMat, first guess at the structure, which DFT may not use (6 atoms): 7 s on 4 vCPUs (Intel Xeon).", "The learned potential PET-OMat, screening and relaxations of candidate slabs, 3 runs (at most 96 atoms): from 43 s (1 face) to 2.7 min (7 faces) on 16 vCPUs (AMD EPYC), summing to 4.2 min.", "Our DFT code, r²SCAN relaxation in a fixed cell, 5 runs (spin-polarised, cell with vacuum): from 40 s (18 atoms, 64 k-points, 4 steps) to 6.2 min (30 atoms, 48 k-points, 4 steps) on 16 vCPUs (Intel Xeon), summing to 15 min.", "Our DFT code, r²SCAN single point, 7 runs (spin-polarised): from 67 s (18 atoms, 144 k-points, cell with vacuum) to 5.8 min (30 atoms, 96 k-points, cell with vacuum) on 16 vCPUs, summing to 21 min.", "Our DFT code, r²SCAN single point, 2 runs (6 atoms, spin-polarised): 85 s (2,736 k-points) and 4.7 min (2,448 k-points) on 4 vCPUs.", "Together these used 11 vCPU-hours.", "These runs were for 5 cuts of its faces together."]}}